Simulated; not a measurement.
{"formula": "AgPd2F5", "space_group": "C2/m", "property": "relaxed structure and formation energy", "method": {"name": "r²SCAN", "program": "dft", "known_error": "On oxides and halides in our tests, it missed measured formation enthalpies by 0.07 eV per atom and volumes by 1% on average. Its competing phases and elements may have used one too. Put on one zero, their energies agreed within 0.13 meV per atom in nine of ten, but about one magnetic run in fifty ended in another state."}, "notes": ["The hull is built from a list of measured and predicted phases of these elements, in the same method. Most of those were relaxed by a learned potential and then loosely by DFT, which in a few left the potential's cell as it was.", "In our tests the cohesive energies of 22 transition metals missed by 0.4 eV per atom on average, and a compound carries its elements' errors in proportion.", "A label such as Pd1 counts that element's sites, in the structure's order.", "The formation energy is relative to fcc Ag, fcc Pd (ferromagnetic in r²SCAN, unlike the real metal; the moments lower it by about 10 meV per atom) and F₂ molecules.", "Our list of phases has no other structure of this formula, so none was compared.", "Its gap is called direct or indirect in the zone of the magnetic cell, which is twice as large as the crystal's primitive cell and folds its bands.", "r²SCAN can choose the wrong magnetic order, or give one to a crystal that really has none."], "caution": "Some of these results are doubtful; see the notes after them.", "values": {"formation_energy_eV_per_atom": -1.302, "energy_above_hull_meV_per_atom": 56, "cohesive_energy_eV_per_atom": 3.24, "band_gap_eV": 0.71, "gap_is_direct": true, "least_direct_gap_eV": 0.71, "density_g_per_cm3": 6.03, "volume_Å3_per_atom": 14.31, "magnetic_order": "antiferromagnetic", "kind_of_order_is_decided_in_this_method": true, "net_moment_μB_per_formula_unit": 0.0, "dimensions_of_bonding": 3, "is_polar": false, "nearest_neighbours_Å": {"Pd–F": 1.97, "Ag–F": 2.43}, "neighbours": {"Ag": "5 F (1 at 2.43, 2 at 2.54 and 2 at 2.56 Å) and 1 Ag at 3.11 Å [1 more F at 2.96 Å]", "Pd1 and Pd2": "4 F at 1.97 to 1.98 Å and 2 Pd at 3.05 Å [PdF₄ square, angles 86 to 94°]", "Pd3": "6 F (2 at 2.14, 2 at 2.17 and 2 at 2.18 Å) [PdF₆ octahedron, angles 77 to 103°]", "F1, F2 and F3": "2 Pd at 1.97 to 2.18 Å (111 to 125° apart) and 1 Ag at 2.43 to 2.56 Å"}, "shortest_distances_of_other_pairs_Å": {"Ag–Pd": 3.86}, "lowest_mixture_of_other_formulas": [{"formula": "PdF2", "space_group": "Pa-3", "share_of_atoms": 0.562, "formation_energy_eV_per_atom": -1.412, "structure_is_from": "the Materials Project"}, {"formula": "Ag2PdF4", "space_group": "P2_1/c", "share_of_atoms": 0.438, "formation_energy_eV_per_atom": -1.288, "structure_is_by_analogy": true}], "energy_above_that_mixture_meV_per_atom": 56}, "structure": {"cell": {"a": 11.661, "b": 7.066, "c": 6.093, "beta": 114.2}, "sites": [["Ag", "4i", 0.4157, 0, 0.6427], ["Pd", "2a", 0, 0, 0], ["Pd", "2c", 0, 0, 0.5], ["Pd", "4e", 0.25, 0.25, 0], ["F", "4i", 0.3636, 0, 0.0794], ["F", "8j", 0.1232, 0.197, 0.174], ["F", "8j", 0.1259, 0.2049, 0.6239]], "relaxed_in": "r²SCAN", "before_relaxation": {"source": "a calculated one, made by putting other elements into a structure from the Materials Project or the Crystallography Open Database and relaxing it with the learned potential PET-OMat", "space_group": "Imma", "cell": {"a": 6.231, "b": 7.165, "c": 10.969}, "sites": [["Ag", "4e", 0, 0.25, 0.6623], ["Pd", "4a", 0, 0, 0], ["Pd", "4c", 0.25, 0.25, 0.25], ["F", "4e", 0, 0.25, 0.8877], ["F", "16j", 0.2265, 0.0507, 0.3754]]}}, "notes_on_the_results": {"notes": ["DFT reaches this structure both by itself and after a learned potential has taken the relaxation's first steps. No distortion of lower symmetry was looked for, except any that an order of spins or orbitals brings, so the crystal may be unstable against one.", "In a separate calculation of its elastic constants at 0 K, a strain lowered the structure's energy, so it came out mechanically unstable. These values are for it undistorted.", "The crystal's relaxation began in space group Imma with 16 atoms in the primitive cell, and didn't keep that symmetry.", "The PdF₂ in the mixture lies 2 meV per atom below its usual form, which is in space group P4_2/mnm (COD 2310524).", "Without a U, the gap in r²SCAN of a compound with moments on an open d shell can be several times too narrow."]}, "run_times": {"relaxation_and_ground_state": ["The learned potential PET-MAD, first guess at the structure, which DFT may not use (16 atoms): 19 s on 4 vCPUs (AMD EPYC).", "r²SCAN single point, 9 runs (16 atoms): from 6 s (72 k-points, light settings) to 23 s (128 k-points, spin-polarised, light settings) on 4 vCPUs (AMD EPYC), summing to 2.3 min.", "r²SCAN single point, 10 runs (spin-polarised): from 10 s (16 atoms, 6×6×6 k-mesh) to 64 s (64 atoms, 32 k-points, light settings) on 16 vCPUs (AMD EPYC), summing to 4.5 min.", "r²SCAN relaxation, 6 runs (spin-polarised): from 12 s (16 atoms, 72 k-points, 2 steps) to 2.1 min (32 atoms, 108 k-points, 13 steps) on 16 vCPUs (AMD EPYC), summing to 3.5 min.", "r²SCAN single point with band energies, 2 runs (32 atoms, 108 k-points, spin-polarised): 50 s (bands at 23 k-points) and 71 s (bands at 88 k-points) on 16 vCPUs (AMD EPYC).", "Together these used 2.8 vCPU-hours."]}}